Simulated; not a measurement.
{"formula": "LaCeGeI2", "space_group": "P3m1", "property": "effective masses", "method": {"name": "r²SCAN+rVV10 without spin–orbit coupling or phonons, as the bare bands' conductivity masses, averaged over each edge's carriers at 300 K", "program": "The DFT code and BoltzTraP2 26.3.1", "known_error": "We have no test on magnets or on bands as narrow as its holes', whose masses depend strongly on the functional, and whose real carriers often hop as small polarons."}, "notes": ["A carrier's mass is the harmonic mean over directions.", "The distance to the next band is the least at one k-point, among the states within 0.1 eV of the edge.", "The masses are averaged over magnetic domains.", "Spin–orbit coupling on its heavy atoms can change the masses markedly.", "The moments are held in their order, which a real crystal may have lost at 300 K. Another order, even of nearly the same energy, can halve or double a heavy mass.", "Values are capped at 50 mₑ. A heavier mass is only rough, and the interpolation's noise can make it far too light.", "The remaining notes are on the crystal's structure and ground state.", "r²SCAN leaves the 4f electron of trivalent Ce at the Fermi level, which can make an insulator a metal. A partly filled 4f shell has several states in r²SCAN, and a calculation can end in one that is up to 0.1 eV per atom above the lowest.", "The ground state leaves out spin–orbit coupling, which may narrow or close its gap.", "Beside the open 4f shell of trivalent Ce, Eu or Yb, the gap in r²SCAN+rVV10 usually opens at the 4f levels, and was 4 to 8 times too narrow in our tests on five oxides.", "r²SCAN+rVV10 can choose the wrong magnetic order, or give one to a crystal that really has none."], "caution": "Some of these results are doubtful; see the notes after them.", "values": {"electron_mass_mₑ": 0.45, "electron_masses_by_direction_mₑ": {"in the ab plane": 0.34, "along c": 1.3}, "electron_density_of_states_mass_mₑ": 1.2, "effective_density_of_conduction_states_at_300_K_per_cm3": 3.1e+19, "distance_to_the_next_conduction_band_of_its_spin_eV": 0.0, "hole_mass_mₑ": "over 50", "hole_masses_by_direction_mₑ": {"in the ab plane": 44, "along c": "over 50"}, "hole_density_of_states_mass_mₑ": 19, "effective_density_of_valence_states_at_300_K_per_cm3": 2e+21, "distance_to_the_next_valence_band_of_its_spin_eV": 0.36}, "structure": {"cell": {"a": 4.441, "c": 10.849}, "sites": [["La", "1a", 0, 0, 0], ["Ce", "1b", "1/3", "2/3", 0.3074], ["Ge", "1c", "2/3", "1/3", 0.1557], ["I", "1a", 0, 0, 0.4941], ["I", "1b", "1/3", "2/3", 0.8084]], "relaxed_in": "r²SCAN+rVV10", "starting_structure": "a calculated one from the Open Quantum Materials Database"}, "ground_state": {"method": "r²SCAN+rVV10", "program": "dft", "energy_above_hull_meV_per_atom": 2, "magnetic_order": "antiferromagnetic", "kind_of_order_is_decided_in_this_method": false}, "notes_on_the_results": {"notes": ["Two bands of one spin meet at the conduction bottom, to within 5 meV.", "Holes: 43.7 mₑ in the ab plane and 980 along c, with a harmonic mean of 64. Their density-of-states mass, with all bands and valleys, is 18.8 mₑ. At the edge's own wavevector, the next band of its spin lies 0.78 eV lower. Among the states within 0.1 eV of the edge, that vertical distance falls to about 0.36 eV.", "The gap of these bands, 0.15 eV, is well under HSE06's, 0.66, so their edges may be other states than the real ones, or have other shapes.", "The conduction band may be cerium's 4f, which r²SCAN misplaces.", "The magnetic cell is twice as large as the crystal's primitive cell. That folds the bands, so the next band can be the same one, brought from another wavevector.", "The remaining notes are on the crystal's structure and ground state.", "The magnetic order is undecided, since the states that were compared may fill their orbitals differently."]}, "run_times": {"this_property": ["r²SCAN+rVV10 single point with band energies, 8 runs (10 atoms, 288 k-points, spin-polarised): from 5.5 min to 17 min (both of those: bands at 46 k-points) on 16 vCPUs, summing to 75 min.", "BoltzTraP2, band interpolation and Boltzmann transport (10 atoms, 12 bands, 736 irreducible k-points): 21 s on 4 vCPUs (AMD EPYC).", "Together these used 20 vCPU-hours."]}}